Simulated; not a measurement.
{"formula": "GaCrTaO6", "space_group": "P4_2nm", "property": "dielectric response", "method": {"name": "r²SCAN+U (U = 1 eV on Cr) finite displacements for the vibrations and the Born charges, by forces and Berry phases, and HSE06 perturbation theory for the electronic permittivity, at 0 K, in its magnetic order", "program": "dft", "known_error": "In our tests of this method on magnetic insulators in which HSE06 gave a value, most of them with a U, the electronic permittivity was typically 5% from the measured one (12 crystals, whose mean errors reached 10%), and the static one typically 7% (15, many measured at room temperature, whose mean errors reached 21%)."}, "notes": ["Perturbation theory here doesn't take r²SCAN with spin, so the electronic permittivity is HSE06's, on the same structure.", "The indices and the reflectance, at normal incidence, hold well below the gap and above the vibrations, and the polarisability is by Clausius and Mossotti's relation. A single permittivity is a mean over directions, and the single index and the reflectance follow from the mean electronic permittivity. The principal indices are listed lowest first, and the birefringence is their spread.", "Tensors have x along a and y in the plane of a and b, and a Born tensor is that of the atom at its site's listed position, with a row for each direction of the field. An element's sites are numbered in the structure's order.", "The listed frequencies are harmonic, at Γ and transverse, with each degenerate set given once, and a negative one is imaginary. Stability away from Γ wasn't calculated.", "The values leave out spin–orbit coupling.", "The remaining notes are on the crystal's structure and ground state.", "r²SCAN+U can choose the wrong magnetic order, or give one to a crystal that really has none."], "caution": "Some of these results are doubtful; see the notes after them.", "values": {"static_permittivity": null, "electronic_permittivity": 5.83, "ionic_permittivity": null, "refractive_index": 2.41, "principal_refractive_indices": [2.405, 2.42, 2.42], "birefringence": 0.015, "reflectance_below_the_gap": 0.172, "electronic_polarisability_Å3_per_formula_unit": 13.7, "static_permittivity_tensor": null, "electronic_permittivity_tensor": [[5.85, 0, 0], [0, 5.85, 0], [0, 0, 5.78]], "born_charges_e": [{"site": "Ga", "mean": 3.72, "tensor": [[3.65, -0.09, 0], [-0.09, 3.65, 0], [0, 0, 3.87]]}, {"site": "Cr", "mean": 5.81, "tensor": [[5.87, -1.3, 0], [-1.3, 5.87, 0], [0, 0, 5.69]]}, {"site": "Ta", "mean": 8.73, "tensor": [[8.95, -0.44, 0], [-0.44, 8.95, 0], [0, 0, 8.29]]}, {"site": "O1", "mean": -3.26, "tensor": [[-3.63, -2.15, 1.13], [-2.15, -3.63, 1.13], [0.59, 0.59, -2.52]]}, {"site": "O2", "mean": -2.64, "tensor": [[-2.07, -0.54, 0.81], [-0.54, -2.07, 0.81], [0.07, 0.07, -3.78]]}, {"site": "O3", "mean": -3.22, "tensor": [[-3.52, -2.01, -0.8], [-2.01, -3.52, -0.8], [-0.55, -0.55, -2.62]]}], "infrared_active_frequencies_cm-1": [-172, 73, 146, 220, 228, 230, 299, 308, 317, 333, 351, 409, 424, 433, 484, 497, 512, 551, 632, 637, 695, 821], "permittivity_that_each_adds": null, "other_optical_frequencies_cm-1": [139, 149, 235, 238, 265, 329, 383, 404, 446, 462, 527, 613, 673, 720, 846], "highest_polar_longitudinal_frequency_cm-1": 840}, "structure": {"cell": {"a": 4.56, "c": 8.979}, "sites": [["Ga", "2a", 0, 0, 0], ["Cr", "2a", 0, 0, 0.3315], ["Ta", "2a", 0, 0, 0.6624], ["O", "4c", 0.1937, 0.1937, 0.1705], ["O", "4c", 0.1968, 0.1968, 0.4971], ["O", "4c", 0.2061, 0.2061, 0.8316]], "relaxed_in": "r²SCAN+U (U = 1 eV on Cr)", "starting_structure": "a calculated one from the Alexandria database"}, "ground_state": {"method": "r²SCAN+U", "program": "dft", "energy_above_hull_meV_per_atom": 58, "magnetic_order": "ferromagnetic", "kind_of_order_is_decided_in_this_method": false}, "notes_on_the_results": {"notes": ["The static permittivity is too unsure to count as a result. A vibration at Γ is imaginary, at 172i cm⁻¹, so in r²SCAN+U the crystal would distort, unless zero-point motion or heat holds it. The ions' response holds only at a minimum. Moving the atoms along the vibration at 172i cm⁻¹ would lower the space group to Cm or Pc, or further, depending on how its components are combined. From the electrons and the real vibrations alone, the static permittivity would be 34.7 in the plane of a and b and 30.5 along c, with a mean of 33.3. That leaves out a polar vibration that came out imaginary or at zero, so a real crystal's value may be far higher for a field along that vibration's dipole.", "The lowest optical vibration's kinetic energy is 72% O and 22% Ta, and the highest one's 98% O.", "By site, the lowest vibration's kinetic energy is 34% O1, 26% O2, 22% Ta and 12% O3.", "Where the gap without exact exchange is narrow or closed, as it is here, HSE06's electronic permittivity can be far off.", "For comparison, the crystal was relaxed again and calculated wholly in PBEsol, with a U of 2.8 eV on Cr. Its volume there is the same. Its gap on the k-mesh is then 0.37 eV. That gives a mean electronic permittivity of 9.25 and no firm static one, with the lowest vibration at 54i cm⁻¹. That relaxation, and any run in PBEsol with phonons or Berry phases, count in this record's times, but not in its values.", "The remaining notes are on the crystal's structure and ground state.", "The magnetic order is undecided, since the lowest states are too close to rank with confidence.", "The gap depends on the order: in r²SCAN+U and on the same k-points, another state, with opposed spins and no net moment, has a gap that is 0.32 eV wider.", "In our tests on oxides of tetravalent or pentavalent Cr, so narrow a gap in r²SCAN with a U was typically a quarter of HSE06's. So it may be several times too narrow, though the only one that we could set against measurement was too wide."]}, "run_times": {"this_property": ["r²SCAN+U finite-difference Γ-point phonons with their ground state (18 atoms, 192 k-points, spin-polarised): 14 min on 16 vCPUs (Intel Xeon).", "r²SCAN+U single point with Berry-phase polarisation, 22 runs (18 atoms, 320 k-points, spin-polarised): 17 s to 1.8 min each on 16 vCPUs, summing to 21 min.", "HSE06 single point (18 atoms, 75 k-points, spin-polarised): 3.6 min on 16 vCPUs (Intel Xeon).", "HSE06 DFPT permittivity and Born charges with their ground state (18 atoms, 75 k-points, further k-points of its own for the field's response, spin-polarised): 8.1 min on 32 vCPUs (Intel Xeon).", "PBEsol+U single point, 10 runs (18 atoms, spin-polarised): from 12 s (75 k-points) to 33 s (192 k-points) on 4 vCPUs (AMD EPYC), summing to 3.4 min.", "PBEsol+U search for the lowest filling of the orbitals, 2 runs (18 atoms, 18 k-points, spin-polarised, light settings): 11 to 32 s each on 4 vCPUs (AMD EPYC).", "PBEsol+U relaxation (18 atoms, 100 k-points, spin-polarised, 5 steps): 16 s on 16 vCPUs (AMD EPYC).", "PBEsol+U single point with band energies (18 atoms, 192 k-points, bands at 74 k-points, spin-polarised): 18 s on 16 vCPUs (AMD EPYC).", "PBEsol+U single point with band energies, 2 runs (18 atoms, 192 k-points, bands at 6 k-points, spin-polarised): 37 to 39 s each on 4 vCPUs (AMD EPYC).", "PBEsol+U DFPT Γ-point phonons, permittivity and Born charges with their ground state (18 atoms, 192 k-points, further k-points of its own for the field's response, spin-polarised): 7.9 min on 16 vCPUs (Intel Xeon).", "Together these used 17 vCPU-hours."]}}